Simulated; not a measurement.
{"formula": "Ba2InSnTe5", "space_group": "Cmc2_1", "property": "orbital make-up of the electronic states", "method": {"name": "r²SCAN+rVV10, with Löwdin's projections of the states", "program": "our DFT code", "known_error": "In our tests on 61 crystals, our DFT code and VASP agreed within 0.05 eV on a centre and 1 point on a share nine times in ten, but another choice of orbitals often changes a share by 10 to 60% of itself, and typically moves a centre by 0.1 eV, or by 0.3 for an early metal's d and 0.7 for a metal's p."}, "notes": ["Our DFT code projects the states on free atoms' orbitals, made orthogonal by Löwdin's method, and our own script averages over energy, so counts and shares are approximate.", "A shell's centre is the mean energy of the middle 80% of its filled states, over all its element's atoms, and its marks are the means around their 10% and 90% points. Its count includes its share of the bonds, so a formally empty shell has one too.", "Energies are from the Fermi level, and states are counted down to −17 eV. A shell may have gaps between its marks, so its centre is a mean and needn't be a level. Weight in a distant band can pull a mark far out, and the centre too.", "Densities of states are of both spins, and are converged to about 5%, except beside narrow peaks and in dips. Those at the Fermi level are averaged over about 0.1 eV, so beside a steep edge they take in its tail.", "The rest of the states lies in shells that aren't named, such as most elements' outer s, or in no orbital, as between the atoms. Most metals' empty p shells aren't projected on, so their neighbours' counts and shares take in part of that weight.", "The empty d shell of Ba is projected on for the shares, and not for the counts.", "The d shell of Ba is wide enough to take in part of the neighbours' states, so its weight at the Fermi level can be too high.", "These states are calculated without spin–orbit coupling, which would split Ba 5p, In 5p, Sn 5p and Te 5p."], "structure": {"cell": {"a": 4.611, "b": 20.685, "c": 13.63}, "sites": [["Ba", "4a", 0, 0.1121, 0], ["Ba", "4a", 0, 0.1247, 0.3783], ["In", "4a", 0, 0.432, 0.238], ["Sn", "4a", 0, 0.2229, 0.6624], ["Te", "4a", 0, 0.0488, 0.6234], ["Te", "4a", 0, 0.2804, 0.0161], ["Te", "4a", 0, 0.303, 0.3173], ["Te", "4a", 0, 0.36, 0.6865], ["Te", "4a", 0, 0.5002, 0.412]], "relaxed_in": "r²SCAN+rVV10", "starting_structure": "a calculated one from the Alexandria database"}, "values": {"filled_shells": {"Ba 5p": {"electrons_per_atom": 6.0, "centre_eV": -13.18, "lower_mark_eV": -13.3, "upper_mark_eV": -12.6}, "In 5s": {"electrons_per_atom": 1.1, "centre_eV": -6.01, "lower_mark_eV": -11.1, "upper_mark_eV": -3.4}, "In 5p": {"electrons_per_atom": 1.8, "centre_eV": null, "lower_mark_eV": null, "upper_mark_eV": -1.4}, "Sn 5s": {"electrons_per_atom": 1.7, "centre_eV": -6.35, "lower_mark_eV": -10.2, "upper_mark_eV": -0.7}, "Sn 5p": {"electrons_per_atom": 2.0, "centre_eV": null, "lower_mark_eV": null, "upper_mark_eV": -1.5}, "Te 5s": {"electrons_per_atom": 1.8, "centre_eV": -10.56, "lower_mark_eV": -11.6, "upper_mark_eV": -8.1}, "Te 5p": {"electrons_per_atom": 4.8, "centre_eV": -1.93, "lower_mark_eV": -4.2, "upper_mark_eV": -0.8}}, "states_at_the_fermi_level_per_eV_per_atom": 0.3, "mean_states_per_eV_per_atom_in_ranges_from_the_fermi_level": {"−1.5 to 0 eV": 0.81, "−0.3 to 0 eV": 0.34, "0 to 0.3 eV": 0.25, "0 to 1.5 eV": 0.087}, "shares_at_the_fermi_level_percent": {"Te 5p": 63, "Sn 5s": 19, "Ba 5d": 6, "Sn 5p": 5, "In 5p": 2, "In 5s": 2, "Te 5s": 1, "the rest": 3}, "states_at_the_fermi_level_per_eV_per_atom_of_its_element": {"Ba 5d": 0.08, "In 5s": 0.041, "In 5p": 0.055, "Sn 5s": 0.52, "Sn 5p": 0.13, "Te 5s": 0.005, "Te 5p": 0.34}}, "ground_state": {"method": "r²SCAN+rVV10", "program": "our DFT code", "energy_above_hull_meV_per_atom": 20, "magnetic_order": "none"}, "notes_on_the_results": {"notes": ["Part of In 5p lies far down, among the s bands, which pull its lower mark down to −10.9 eV, and can pull its centre too, which comes out at −4.64 eV, so neither is given as a value.", "Part of Sn 5p lies far down, among the s bands, which pull its lower mark down to −10.6 eV, and can pull its centre too, which comes out at −3.74 eV, so neither is given as a value.", "Within 1.5 eV of the Fermi level the density of states, per eV and atom and averaged over about 0.1 eV, is highest (1.46) at −1.30 eV. It stays above half of that from −2.28 to −0.68 eV, which reaches beyond those 1.5 eV. Unaveraged, it is under 0.002, as in a gap or a very light band, from about +0.64 to +0.94 eV."]}, "run_times": {"this_property": ["Our DFT code, r²SCAN+rVV10 single point with density of states, 2 runs (18 atoms, 192 k-points, 1,125-point k-mesh for the density of states): 9.1 to 13 min each on 16 vCPUs (Intel Xeon).", "Of these, the runs added for the analysis of the shells (methods run: r²SCAN+rVV10) used 3.4 vCPU-hours.", "Of these, the runs added for the analysis of the Fermi level (methods run: r²SCAN+rVV10) used 2.4 vCPU-hours.", "A calculation may also rest on runs that weren't added for it."]}}